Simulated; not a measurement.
{"material": "Ir(111) on LaScO₃(100) (orthorhombic perovskite structure)", "family": "metal films on oxides and halides", "design": {"metal": "Ir(111)", "substrate": "LaScO3(100)"}, "interface": "Ir(111) on LaScO₃(100) (orthorhombic perovskite structure)", "metal_structure": "fcc", "model": "A clean film on a clean face, at 0 K. It is strained to a common cell with at least six of its atoms to a layer, and never to a smaller one or a multiple of that, even where the two lattices match, so it usually meets the face at many different sites. The work of adhesion is the work to part them, or twice the metal's surface energy if that is less. The contact angle follows from it by the Young–Dupré equation.", "method": "r²SCAN+rVV10 with PAW at 450 eV, in the DFT code. The learned potential PET-MAD searched for the face's reconstruction and the film's placing, and DFT relaxed the lowest that it found, with the ceramic's lower half held and the film's outer layers rigid. There is no dipole correction. Each material's crystal and surface energy, and an insulator's band edges, were calculated once beforehand, and aren't among this design's timed runs.", "check_against_measurements": {"summary": "The work of adhesion was compared with published wetting, mostly read at second hand (Harding 1970, Ogino 1973, Li 1992, Gladkikh 2015, and others). Nearly all is of liquid drops, whose works were divided by 0.78, the median ratio of the liquids' measured tensions to the calculated surface energies. On 46 pairs, changes were 0.73 J/m² off, against 0.84 for predicting none, but changes of substrate alone were no better than predicting none, and Fe, Co and Ni on silica came out about 1 J/m² too low. So the least change is supported only for a change of metal. A single contact angle, fitted to all pairs, does better, at 0.60. Pairs that reacted in the laboratory were left out, though some are allowed here, such as Ti on MgO. The angle was not scored, and the height and the barrier are unchecked. Three pairs that were found later, on Y₂O₃ and BaTiO₃, were missed by 0.4 to 0.6 J/m², and leave those figures nearly as they are. Only 16 of the listed crystals were compared, so the rest are unchecked, as are films of Sb, Bi and compounds.", "properties": {"work of adhesion": {"bar": "missed, with an error in a change of 0.73 J/m² where at most 0.45 was allowed, and 73% of signs right where 80% were needed", "least_change_taken_as_resolved": "0.8 J/m²"}}, "failed": {"a work of adhesion's change between two substrates": "an error in a change of 0.68 J/m², against a bar of 0.45 and 0.60 for predicting no change"}}, "work_of_adhesion_J_per_m2": 1.65, "work_to_part_J_per_m2": 1.65, "work_to_part_before_sides_relax_J_per_m2": 2.0, "work_to_part_by_PET_MAD_J_per_m2": 1.18, "given_back_as_sides_relax_J_per_m2": {"film": 0.09, "ceramic": 0.27}, "contact_angle_degrees": 116, "metal_surface_energy_J_per_m2": 2.91, "ceramic_surface_energy_mean_of_both_faces_J_per_m2": 1.45, "first_layer_above_highest_ceramic_atom_angstrom": 2.02, "first_layer_to_nearest_ceramic_atom": {"Ir–O": {"least_angstrom": 2.02, "mean_angstrom": 2.87, "film_atoms": 14, "film_atoms_near_the_least": 4, "near_means_within_angstrom": 0.35}, "Ir–La": {"least_angstrom": 3.0, "mean_angstrom": 3.64, "film_atoms": 14, "film_atoms_near_the_least": 3, "near_means_within_angstrom": 0.35}, "Ir–Sc": {"least_angstrom": 3.09, "mean_angstrom": 3.55, "film_atoms": 14, "film_atoms_near_the_least": 8, "near_means_within_angstrom": 0.35}}, "in_the_top_angstrom_of_a_cell_of_the_bare_face": "4 O, 1 La and 2 Sc", "area_angstrom2": 91.4, "film_principal_strains": [0.0675, -0.0389], "angle_as_laid_between_film_shortest_in_plane_bond_and_face_shortest_repeat_degrees": 0.0, "k_mesh": [5, 2, 1], "electron_barrier_with_HSE06_edges_eV": 3.16, "ceramic_HSE06_gap_on_its_mesh_eV": 5.86, "barrier_range_over_the_middle_atoms_eV": 0.3, "barrier_definition": "The bulk's HSE06 conduction edge, lined up on the electrostatic potential at the slab's middle atoms, less the slab's r²SCAN+rVV10 Fermi level. The range is the span of those atoms' line-ups. That span is between single sites of a thin, relaxed slab, and isn't the mean's error. In 173 test designs the innermost atoms alone moved the mean by at most about 0.25 eV.", "bulk_HSE06_and_r2SCAN_edges_seconds_on_16_CPUs": 309, "crystals": ["LaScO₃ is indexed in Pnma, with a = 5.776 Å, b = 8.071 Å, c = 5.665 Å, as DFT relaxed it. It started from the Crystallography Open Database's entry 1532823, which PET-MAD relaxed first."], "structure_relaxed_by_PET_MAD": {"cell_angstrom": [[0.0, 5.665, 0.0], [-16.143, 0.0, 0.0], [0.0, 0.0, 30.089]], "elements": ["O", "O", "O", "O", "La", "La", "O", "O", "Sc", "Sc", "Sc", "Sc", "O", "O", "La", "La", "O", "O", "O", "O", "O", "O", "O", "O", "La", "La", "O", "O", "Sc", "Sc", "Sc", "Sc", "O", "O", "La", "La", "O", "O", "O", "O", "O", "O", "O", "O", "La", "La", "O", "O", "Sc", "Sc", "Sc", "Sc", "O", "O", "La", "La", "O", "O", "O", "O", "O", "O", "O", "O", "La", "La", "O", "O", "Sc", "Sc", "Sc", "Sc", "O", "O", "La", "La", "O", "O", "O", "O", "Ir", "Ir", "Ir", "Ir", "Ir", "Ir", "Ir", "Ir", "Ir", "Ir", "Ir", "Ir", "Ir", "Ir", "Ir", "Ir", "Ir", "Ir", "Ir", "Ir", "Ir", "Ir", "Ir", "Ir", "Ir", "Ir", "Ir", "Ir", "Ir", "Ir", "Ir", "Ir", "Ir", "Ir", "Ir", "Ir", "Ir", "Ir", "Ir", "Ir", "Ir", "Ir", "Ir", "Ir", "Ir", "Ir", "Ir", "Ir", "Ir", "Ir", "Ir", "Ir", "Ir", "Ir", "Ir", "Ir"], "positions_angstrom": [[-4.155, 0.891, 5.501], [-12.227, 0.891, 5.501], [-7.952, 0.891, 5.5], [-16.024, 0.891, 5.5], [-2.018, 0.109, 6.211], [-10.09, 0.109, 6.211], [-6.054, 3.338, 6.114], [-14.126, 3.338, 6.114], [-16.042, 2.668, 6.434], [-7.97, 2.668, 6.434], [-4.138, 2.668, 6.433], [-12.209, 2.668, 6.433], [-2.018, 2.457, 6.499], [-10.09, 2.457, 6.499], [-6.055, 5.635, 6.536], [-14.126, 5.635, 6.536], [-3.653, 4.466, 7.526], [-11.725, 4.466, 7.526], [-0.382, 4.466, 7.526], [-8.454, 4.466, 7.526], [-4.447, 1.719, 8.154], [-12.518, 1.719, 8.154], [-7.659, 1.718, 8.153], [-15.73, 1.718, 8.153], [-2.019, 2.933, 8.971], [-10.09, 2.933, 8.971], [-6.054, 5.099, 9.076], [-14.125, 5.099, 9.076], [-16.12, 5.636, 9.234], [-8.049, 5.636, 9.234], [-4.059, 5.636, 9.233], [-12.13, 5.636, 9.233], [-2.018, 0.529, 9.326], [-10.09, 0.529, 9.326], [-6.054, 2.774, 9.602], [-14.125, 2.774, 9.602], [-3.618, 3.99, 10.446], [-11.69, 3.99, 10.446], [-0.418, 3.99, 10.446], [-8.489, 3.99, 10.446], [-4.432, 1.15, 10.98], [-12.52, 1.14, 10.973], [-7.655, 1.152, 10.975], [-15.741, 1.143, 10.982], [-2.016, 5.607, 11.903], [-10.098, 5.608, 11.904], [-6.05, 3.356, 12.014], [-14.128, 3.349, 12.016], [-0.015, 2.814, 12.17], [-8.084, 2.83, 12.148], [-4.019, 2.826, 12.168], [-12.099, 2.809, 12.154], [-2.019, 2.281, 12.361], [-10.089, 2.286, 12.296], [-6.05, 0.069, 12.421], [-14.127, 0.065, 12.436], [-3.665, 4.554, 13.302], [-11.729, 4.499, 13.323], [-0.389, 4.514, 13.329], [-8.431, 4.56, 13.279], [-4.423, 1.683, 13.908], [-12.5, 1.636, 13.878], [-7.704, 1.714, 13.907], [-15.744, 1.637, 13.897], [-2.015, 2.818, 14.816], [-10.082, 2.804, 14.75], [-6.079, 5.252, 14.794], [-14.102, 5.208, 14.818], [-0.045, 5.601, 15.074], [-8.153, 5.648, 15.028], [-3.99, 5.636, 15.061], [-12.045, 5.585, 15.053], [-2.014, 0.473, 15.025], [-10.108, 0.497, 14.937], [-6.066, 2.926, 15.185], [-14.108, 2.868, 15.203], [-3.917, 3.786, 15.913], [-11.809, 3.731, 15.997], [-0.109, 3.732, 15.944], [-8.377, 3.87, 15.962], [-8.767, 4.313, 17.927], [-8.818, 7.171, 18.012], [-11.209, 6.234, 18.058], [-13.527, 4.991, 18.081], [-11.295, 9.084, 17.984], [-13.455, 7.612, 18.052], [-15.802, 6.57, 18.015], [-18.122, 5.391, 18.092], [-15.835, 9.372, 17.963], [-18.099, 8.067, 18.111], [-20.397, 6.855, 18.0], [-6.599, 5.788, 18.063], [-20.336, 9.655, 17.94], [-6.541, 8.477, 18.124], [-7.32, 4.324, 20.215], [-7.322, 7.152, 20.265], [-9.585, 5.863, 20.177], [-11.94, 4.758, 20.222], [-9.64, 8.778, 20.139], [-11.925, 7.607, 20.226], [-14.243, 6.353, 20.258], [-16.529, 5.116, 20.207], [-14.252, 9.18, 20.184], [-16.536, 7.979, 20.226], [-18.859, 6.759, 20.263], [-21.126, 5.475, 20.186], [-18.85, 9.598, 20.21], [-21.138, 8.362, 20.219], [-5.755, 4.154, 22.375], [-5.755, 6.986, 22.375], [-8.061, 5.772, 22.375], [-10.367, 4.558, 22.375], [-8.061, 8.604, 22.375], [-10.367, 7.39, 22.375], [-12.673, 6.176, 22.375], [-14.979, 4.963, 22.375], [-12.673, 9.009, 22.375], [-14.979, 7.795, 22.375], [-17.286, 6.581, 22.375], [-19.592, 5.367, 22.375], [-17.286, 9.413, 22.375], [-19.592, 8.2, 22.375], [-8.83, 4.423, 24.589], [-8.83, 7.256, 24.589], [-11.136, 6.042, 24.589], [-13.442, 4.828, 24.589], [-11.136, 8.874, 24.589], [-13.442, 7.66, 24.589], [-15.748, 6.446, 24.589], [-18.054, 5.232, 24.589], [-15.748, 9.278, 24.589], [-18.054, 8.065, 24.589], [-20.36, 6.851, 24.589], [-6.524, 5.637, 24.589], [-20.36, 9.683, 24.589], [-6.524, 8.469, 24.589]]}, "structure_relaxed_by_DFT": {"cell_angstrom": [[0.0, 5.665, 0.0], [-16.143, 0.0, 0.0], [0.0, 0.0, 30.089]], "elements": ["O", "O", "O", "O", "La", "La", "O", "O", "Sc", "Sc", "Sc", "Sc", "O", "O", "La", "La", "O", "O", "O", "O", "O", "O", "O", "O", "La", "La", "O", "O", "Sc", "Sc", "Sc", "Sc", "O", "O", "La", "La", "O", "O", "O", "O", "O", "O", "O", "O", "La", "La", "O", "O", "Sc", "Sc", "Sc", "Sc", "O", "O", "La", "La", "O", "O", "O", "O", "O", "O", "O", "O", "La", "La", "O", "O", "Sc", "Sc", "Sc", "Sc", "O", "O", "La", "La", "O", "O", "O", "O", "Ir", "Ir", "Ir", "Ir", "Ir", "Ir", "Ir", "Ir", "Ir", "Ir", "Ir", "Ir", "Ir", "Ir", "Ir", "Ir", "Ir", "Ir", "Ir", "Ir", "Ir", "Ir", "Ir", "Ir", "Ir", "Ir", "Ir", "Ir", "Ir", "Ir", "Ir", "Ir", "Ir", "Ir", "Ir", "Ir", "Ir", "Ir", "Ir", "Ir", "Ir", "Ir", "Ir", "Ir", "Ir", "Ir", "Ir", "Ir", "Ir", "Ir", "Ir", "Ir", "Ir", "Ir", "Ir", "Ir"], "positions_angstrom": [[-4.155, 0.891, 5.501], [-12.227, 0.891, 5.501], [-7.952, 0.891, 5.5], [-16.024, 0.891, 5.5], [-2.018, 0.109, 6.211], [-10.09, 0.109, 6.211], [-6.054, 3.338, 6.114], [-14.126, 3.338, 6.114], [-16.042, 2.668, 6.434], [-7.97, 2.668, 6.434], [-4.138, 2.668, 6.433], [-12.209, 2.668, 6.433], [-2.018, 2.457, 6.499], [-10.09, 2.457, 6.499], [-6.055, 5.635, 6.536], [-14.126, 5.635, 6.536], [-3.653, 4.466, 7.526], [-11.725, 4.466, 7.526], [-0.382, 4.466, 7.526], [-8.454, 4.466, 7.526], [-4.447, 1.719, 8.154], [-12.518, 1.719, 8.154], [-7.659, 1.718, 8.153], [-15.73, 1.718, 8.153], [-2.019, 2.933, 8.971], [-10.09, 2.933, 8.971], [-6.054, 5.099, 9.076], [-14.125, 5.099, 9.076], [-16.12, 5.636, 9.234], [-8.049, 5.636, 9.234], [-4.059, 5.636, 9.233], [-12.13, 5.636, 9.233], [-2.018, 0.529, 9.326], [-10.09, 0.529, 9.326], [-6.054, 2.774, 9.602], [-14.125, 2.774, 9.602], [-3.618, 3.99, 10.446], [-11.69, 3.99, 10.446], [-0.418, 3.99, 10.446], [-8.489, 3.99, 10.446], [-4.416, 1.154, 10.995], [-12.52, 1.137, 10.975], [-7.656, 1.15, 10.976], [-15.76, 1.144, 10.994], [-2.012, 5.619, 11.905], [-10.097, 5.615, 11.898], [-6.046, 3.351, 12.047], [-14.128, 3.338, 12.052], [-0.022, 2.821, 12.174], [-8.085, 2.834, 12.127], [-4.008, 2.84, 12.172], [-12.092, 2.809, 12.132], [-2.018, 2.304, 12.375], [-10.086, 2.305, 12.252], [-6.04, 0.07, 12.403], [-14.134, 0.062, 12.418], [-3.687, 4.57, 13.307], [-11.745, 4.487, 13.312], [-0.366, 4.522, 13.33], [-8.41, 4.554, 13.271], [-4.396, 1.73, 13.929], [-12.462, 1.645, 13.861], [-7.734, 1.744, 13.89], [-15.757, 1.655, 13.903], [-2.021, 2.834, 14.847], [-10.081, 2.822, 14.712], [-6.086, 5.323, 14.8], [-14.085, 5.246, 14.816], [-0.028, 5.62, 15.06], [-8.158, 5.682, 14.98], [-3.996, 5.679, 15.048], [-12.025, 5.599, 15.011], [-2.007, 0.462, 15.037], [-10.106, 0.505, 14.857], [-6.092, 2.98, 15.115], [-14.072, 2.902, 15.116], [-3.96, 3.833, 15.919], [-11.796, 3.758, 15.972], [-0.055, 3.741, 15.928], [-8.414, 3.928, 15.942], [-8.774, 4.284, 17.901], [-8.812, 7.138, 17.966], [-11.237, 6.268, 18.017], [-13.536, 4.999, 18.022], [-11.319, 9.081, 17.941], [-13.503, 7.646, 18.011], [-15.815, 6.543, 17.986], [-18.122, 5.368, 18.028], [-15.865, 9.371, 17.936], [-18.126, 8.06, 18.061], [-20.396, 6.848, 17.98], [-6.585, 5.736, 18.01], [-20.353, 9.632, 17.924], [-6.565, 8.452, 18.067], [-7.333, 4.294, 20.155], [-7.328, 7.108, 20.202], [-9.591, 5.815, 20.114], [-11.953, 4.736, 20.158], [-9.64, 8.73, 20.091], [-11.952, 7.608, 20.172], [-14.251, 6.333, 20.208], [-16.54, 5.085, 20.15], [-14.258, 9.169, 20.122], [-16.55, 7.964, 20.172], [-18.863, 6.72, 20.208], [-21.13, 5.429, 20.133], [-18.854, 9.566, 20.152], [-21.152, 8.342, 20.173], [-5.756, 4.114, 22.317], [-5.756, 6.946, 22.317], [-8.062, 5.733, 22.317], [-10.368, 4.519, 22.317], [-8.062, 8.565, 22.317], [-10.368, 7.351, 22.317], [-12.674, 6.137, 22.317], [-14.98, 4.923, 22.317], [-12.674, 8.97, 22.317], [-14.98, 7.756, 22.317], [-17.286, 6.542, 22.317], [-19.592, 5.328, 22.317], [-17.286, 9.374, 22.317], [-19.592, 8.16, 22.317], [-8.831, 4.384, 24.531], [-8.831, 7.216, 24.531], [-11.137, 6.002, 24.531], [-13.443, 4.788, 24.531], [-11.137, 8.835, 24.531], [-13.443, 7.621, 24.531], [-15.749, 6.407, 24.531], [-18.055, 5.193, 24.531], [-15.749, 9.239, 24.531], [-18.055, 8.025, 24.531], [-20.361, 6.812, 24.531], [-6.525, 5.598, 24.531], [-20.361, 9.644, 24.531], [-6.525, 8.43, 24.531]]}, "run_times": ["search of a film's placings with PET-MAD (136 atoms): 90 s on 16 vCPUs (AMD EPYC).", "r²SCAN+rVV10 relaxation of a slab, 5 runs (56 to 136 atoms): 27 to 447 s each on 16 vCPUs (AMD EPYC).", "r²SCAN+rVV10 levels of a slab (136 atoms): 122 s on 16 vCPUs (AMD EPYC)."]}